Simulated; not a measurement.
{"formula": "Sc2Se3", "space_group": "Fddd", "property": "point defect", "of": {"defect": "interstitial H"}, "method": {"name": "r²SCAN supercell at one k-point, searched from several starting structures in PBEsol, corrected for its size, and set against HSE06's band edges", "program": "VASP 6.6.1, with our DFT code for the band edges and the permittivity, and pydefect 0.10.1 for the correction", "known_error": "Hydrogen's levels were 0.07 eV from measured ones on average in eight semiconductors; formation energies were 0.5 eV off for Schottky and Frenkel pairs, nearly all in halides, and a like calculation of neutral oxygen vacancies was 0.8 eV off."}, "notes": ["Charges from +1 to −1 were calculated, in a supercell of 60 atoms whose images lie 10.9 Å apart. There, at one mean-value k-point, away from Γ, VASP relaxed twelve defect structures with PBEsol, and then, with r²SCAN, the best at each charge that the defect held. A relaxation stops, often at its first step in the second functional, once it is predicted to gain under 4 meV more in the first or 8 meV in the second, and that gain is counted. One that runs out of steps may have up to 50 meV left. The size correction (after Kumagai and Oba) uses a static permittivity of 21 to 22 by axis.", "H₂ is taken as no richer than at 1000 K and 1 bar, and all else is at 0 K.", "Only its likeliest places were calculated, so a lower one may have been missed. Only the nearest neighbours are listed, so longer bonds may be left out."], "structure": {"origin_choice": 2, "cell": {"a": 7.724, "b": 10.88, "c": 23.077}, "sites": [["Sc", "16g", 0.125, 0.125, 0.042], ["Sc", "16g", 0.125, 0.125, 0.3762], ["Se", "16e", 0.3704, 0.125, 0.125], ["Se", "32h", 0.1198, 0.3722, 0.2066]], "relaxed_in": "r²SCAN", "starting_structure": "a calculated one from the Materials Project"}, "values": {"host_band_gap_eV": 1.46, "stable_charges": [1, -1], "transition_levels": [{"charges": "+1/-1", "above_valence_band_eV": 1.19, "below_conduction_band_eV": 0.27}], "formation_energy_with_fermi_level_at_valence_band_top_eV": {"+1": 0.69, "-1": 3.07}, "formation_energy_with_fermi_level_in_mid_gap_eV": 1.42, "growth_for_these_energies": {"favours_the_defect": "most", "chemical_potentials_from_elements_at_0_K_eV": {"H": -0.71}, "in_equilibrium_with": ["H₂ gas at 1000 K and 1 bar"]}}, "ground_state": {"method": "r²SCAN", "program": "our DFT code", "energy_above_hull_meV_per_atom": 0, "magnetic_order": "none"}, "notes_on_the_results": {"notes": ["Aligned by the mean electrostatic potential, HSE06's valence-band top lies 0.20 eV below r²SCAN's, and its conduction-band bottom 0.27 eV above r²SCAN's, whose gap is 0.99 eV with the supercell's settings. Unless it is said below, a deep level stays put while those edges move, so its depth changes by that edge's shift.", "The level (+1/−1) takes more than one electron at once (negative U), and there the charge 0 lies 0.25 eV higher by a hydrogen-like estimate.", "At a charge of +1, it has 1 Se at 1.52 Å. At a charge of −1, it has 2 Sc at 1.86 Å.", "The remaining notes are on the crystal's structure and ground state.", "At its size, the gap in r²SCAN is typically 20 to 40% too narrow, by our tests, and can be under half the real one."]}, "run_times": {"this_property": ["Our DFT code, r²SCAN single point (20 atoms, 25 k-points): 17 s on 4 vCPUs (Intel Xeon Platinum 8488C).", "Our DFT code, HSE06 single point (20 atoms, 32 k-points): 48 min on 32 vCPUs (AMD EPYC).", "Our DFT code, r²SCAN single point with band energies (20 atoms, 63 k-points, bands at 4 k-points): 27 s on 4 vCPUs (AMD EPYC).", "Our DFT code, r²SCAN DFPT Γ-point phonons, permittivity and Born charges with their ground state (20 atoms, 48 k-points, further k-points of its own for the field's response): 8 s on one H100 GPU.", "pydefect, finite-size charge corrections, 12 runs: 2 to 3 s each on 4 vCPUs, summing to 29 s.", "Its runs, timed or not, include those on the perfect crystal, and any on an element, but not those behind its hull of competing phases."]}}